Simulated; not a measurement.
{"fragment": "N2", "formula": "N2", "covered_by": "Cl*, 8 in the cell, or 7.8 a nm²", "face": "Ir(111)", "about": "Part of a network of reactions for the thermal atomic layer deposition of Ir on itself. The slab was cut from the crystal at rev-vdW-DF2's lattice (a = 3.859 Å), and is 11.1 Å thick, with its lowest 67% of atoms held. In rev-vdW-DF2's tests of this slab with Cl, CO and an adatom, a finer k-mesh than the energies' moved an energy of adsorption by up to 0.02 eV (1.0%), a wider cell (where the site was the same) by 0.05 eV (2.3%), and more held layers by 0.06 eV (2.9%), where the percentages are of those energies' mean size.", "method": "Plane-wave PAW DFT in our DFT code. rev-vdW-DF2 made the structures and vibrations, from starts that learned potentials proposed, and r²SCAN+rVV10, optB88-vdW and RPBE are single points on those structures. optB88-vdW is close kin to rev-vdW-DF2, so their agreement shows little. RPBE has no dispersion, so it binds large fragments too weakly, to the slab and to each other. A star marks what is adsorbed. Energies are electronic, with no zero-point energy unless they say so. PET-MAD ran with D3 dispersion. The slab is Ir96, with its lowest 64 atoms held, in a cell of 1.03 nm² by 30 Å, with a dipole correction. Its k-mesh is 2×2 shifted for structures and 3×3 shifted for energies, which are extrapolated from a Gaussian smearing of 0.2 eV. Each energy had a search for lower electronic states. rev-vdW-DF2's also tested for a magnet, and the other methods have spin only where it found one. In a bond or a structure the slab's atoms are marked (s) and the layer's (l), and z is from the slab's highest atom under the layer alone. Atoms count as bonded within 1.22 times the sum of their covalent radii plus 0.1 Å, and hollows of different stacking aren't told apart. Wavenumbers are with the slab held still, so by the reduced mass the stretch of a bond to one of its atoms is too low, by up to about half where that atom is much the lighter. The layer is held still too, so the stretch of a heavy atom's bond to one of its light atoms can be several times too low. The layer's copies are spectators, and whatever the equation names is added to them. Every structure has that same count, which stay whole on the slab but are arranged anew, and its energy is taken against the layer alone, as its own search arranged it, which needn't be the lowest way. What is added can squeeze the spectators into the rest of a small cell, which can cost more than on a wide face at this coverage. Only a metal atom that is added, bare or in a complex, may bond to spectators, and not if one of its ligands is their like. Any other bond to one counts as another species, and so as another step. Whether such a layer would form, or last at a process's temperature, isn't tested here.", "the_layer_alone_in_rev-vdW-DF2": {"copies_by_their_bonds": {"Cl to 1 Ir": 4, "Cl to 3 Ir": 4}}, "known_errors": ["Against 9 binding energies of H, O and small molecules on Ru, Rh and Ir, derived from measurements, the mean absolute error was 0.33 eV (29% of the mean size) in rev-vdW-DF2, 0.49 (43%) in r²SCAN+rVV10, 0.33 (29%) in optB88-vdW and 0.29 (25%) in RPBE. In rev-vdW-DF2, all of them were too strong. RPBE's error is mostly that of NH₃ and two alkanes, which it binds too weakly or not at all. In rev-vdW-DF2, 7 differences between them of over 0.2 eV (0.61 on average) were 25% off, and 100% had the right sign. So rev-vdW-DF2 missed our pass mark (0.2 eV and 25%, with differences under 50% off and 85% right in sign). Trends between faces are barely tested. No measured case had a halogen, a precursor or a large ligand, or was on Mo or a compound.", "That check is of clean faces. Among spectators only two values were checked, water's binding among O on Ru and CO's barrier to burning among O on Rh (with 0.44 of a layer, against the measured 0.5), and the mean absolute error was 0.18 eV (20% of the mean size) in rev-vdW-DF2, 0.33 (37%) in r²SCAN+rVV10, 0.18 (21%) in optB88-vdW and 0.27 (30%) in RPBE. These are too few for a pass.", "A lower arrangement may exist. A fragment that is no step's reactant has seldom had such a start.", "Of 161 random states and tops on covered faces, a search twice as long from another seed found one lower by over 0.1 eV for 29 (18%), by 1.12 eV at most, and only a higher one for 25. It found one for 1 of the 2 that had none.", "In 14 random cases with no spin in the narrower cells, VASP's r²SCAN+rVV10 gave the saddles' heights over their two ends within 0.008 eV of this program's on average (1.0% of their mean size), and 0.04 eV at worst."], "search": "The learned potential PET-MAD relaxed 72 starts, and then 32 changes to the lowest. Another learned potential relaxed the lowest again. DFT relaxed 5 of the proposed structures.", "reaction": "N2(g) → N2*", "its_energy_eV": {"covered": {"rev-vdW-DF2": -0.26, "r²SCAN+rVV10": -0.42, "optB88-vdW": -0.28, "RPBE": 0.43, "range": "0.85 eV, 245% of their mean size (0.16 eV without RPBE)", "signs": "differ, but only by RPBE's"}, "clean": {"rev-vdW-DF2": -0.62, "r²SCAN+rVV10": -0.77, "optB88-vdW": -0.6, "RPBE": -0.18}}, "rise_from_the_clean_face_eV": {"rev-vdW-DF2": 0.37, "r²SCAN+rVV10": 0.36, "optB88-vdW": 0.32, "RPBE": 0.6, "range": "0.28 eV, 68% of their mean size (0.05 eV without RPBE)", "signs": "agree"}, "in_rev-vdW-DF2": {"bonded": "N to 1 Ir", "bonded_on_the_clean_face": "N to 1 Ir", "bonds_to_the_slab_Å": {"N2–Ir(s)": [1.94]}, "own_bonds_Å": {"N1–N2": 1.11}, "bader_charge_e": -0.11, "bader_charges_e": {"N1": 0.12, "N2": -0.23}, "work_function_eV": {"the_layer_alone": 6.01, "with_it": 5.97}, "wavenumbers_cm-1": "120 121 364 378 378 2189", "to_the_nearest_spectators_Å": ["N2–Cl(l) 3.13", "N2–Cl(l) 3.13", "N2–Cl(l) 3.14"], "structure_Å": "N1 0.00 0.00 3.14; N2 0.00 0.00 2.02; Ir(s) -0.01 0.00 0.08; Cl(l) 1.57 2.70 2.30; Cl(l) -3.12 0.02 2.30; Cl(l) 1.55 -2.71 2.30"}, "run_times": ["a search for a fragment's layers with the learned potential PET-MAD (112 atoms): 2,053 s on 16 vCPUs (AMD EPYC).", "anneals by molecular dynamics, and relaxations with a learned potential, and not DFT (104 atoms): 101 s on one shared H100.", "relaxations with a learned potential, and not DFT, 2 runs (104 to 106 atoms): 1 s each on one shared H100.", "rev-vdW-DF2 relaxation of a slab in our DFT code, 10 runs (104 to 106 atoms): 65 to 270 s each on 16 vCPUs (AMD EPYC, Intel Xeon).", "rev-vdW-DF2 single point on a slab in our DFT code, with a search for lower electronic states, 4 runs (104 to 106 atoms): 75 to 780 s each on 16 vCPUs (AMD EPYC).", "a search for a fragment's poses with the learned potential PET-MAD (98 atoms): 188 s on 16 vCPUs (AMD EPYC).", "a search for a fragment's poses among spectators with the learned potential PET-MAD (106 atoms): 396 s on 16 vCPUs (AMD EPYC).", "r²SCAN+rVV10 single point on a slab in our DFT code, with a search for lower electronic states, 2 runs (104 to 106 atoms): 359 to 708 s each on 16 vCPUs (AMD EPYC, Intel Xeon).", "optB88-vdW single point on a slab in our DFT code, with a search for lower electronic states, 2 runs (104 to 106 atoms): 101 to 170 s each on 16 vCPUs (AMD EPYC, Intel Xeon).", "RPBE single point on a slab in our DFT code, with a search for lower electronic states, 2 runs (104 to 106 atoms): 64 to 83 s each on 16 vCPUs (AMD EPYC, Intel Xeon).", "rev-vdW-DF2 force constants of an adsorbate by finite differences in our DFT code (106 atoms): 444 s on 16 vCPUs (Intel Xeon)."]}